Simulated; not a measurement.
{"formula": "BiXeF9", "space_group": "P-1", "property": "refractive index and optical absorption", "method": {"name": "r²SCAN+rVV10 by independent particles, moved to HSE06's gap, without excitons, local fields, phonons or spin–orbit coupling", "program": "dft", "known_error": "In our tests on three crystals of molecules or rare-gas atoms the refractive index was 6 to 9% too high, partly because their relaxed cells are denser than the measured ones."}, "notes": ["Local fields, which are strong in a molecule or a molecular ion, would lower the index most along its bonds, and can halve the birefringence. If p, d or f levels of Bi and Xe form a band edge, spin–orbit coupling mixes them, which can brighten a weak or forbidden transition, though not one that parity forbids, and can shrink the spread between polarisations.", "The onsets rest on HSE06's gap, which is too narrow in such crystals, and leave out excitons, which lower a real edge and so take back much of that error, or reverse it. In our two tests, that gap lay 0.3 and 0.4 eV above the measured edge of absorption.", "Coordinates of k are in the reciprocal axes of the conventional cell.", "The remaining notes are on the crystal's structure and ground state.", "In a crystal of molecules, the gap in r²SCAN+rVV10 was typically 35 to 45% narrower than by G₀W₀ in our tests."], "caution": "Some of these results are doubtful; see the notes after them.", "values": {"refractive_index_at_long_wavelengths": 1.7, "electronic_permittivity": 2.9, "refractive_index_at_589_nm": 1.74, "refractive_index_at_589_nm_by_polarisation": {"at 16° from b": 1.59, "at 23° from c": 1.8, "at 16° from a": 1.83}, "birefringence_at_long_wavelengths": 0.223, "birefringence_at_589_nm": 0.24, "abbe_number": 25, "onset_of_direct_absorption_at_1_per_μm_eV": 3.89, "onset_above_band_gap_eV": 0.03, "onset_of_direct_absorption_at_10_per_μm_eV": 4.41, "direct_absorption_at_589_nm_per_μm": 0, "efficiency_of_an_ideal_solar_cell_0.5_μm_thick_by_direct_absorption_percent": 0.1}, "structure": {"cell": {"a": 5.577, "b": 7.603, "c": 8.413, "alpha": 79.42, "beta": 69.84, "gamma": 85.88}, "sites": [["Bi", "2i", 0.2082, 0.3445, 0.245], ["Xe", "2i", 0.3037, 0.1676, 0.7144], ["F", "2i", 0.0146, 0.7954, 0.1067], ["F", "2i", 0.0687, 0.1159, 0.2337], ["F", "2i", 0.1418, 0.5527, 0.6752], ["F", "2i", 0.1313, 0.2274, 0.5138], ["F", "2i", 0.269, 0.4441, 0], ["F", "2i", 0.3287, 0.5512, 0.3105], ["F", "2i", 0.3634, 0.8804, 0.4467], ["F", "2i", 0.454, 0.1154, 0.8864], ["F", "2i", 0.4556, 0.7782, 0.787]], "relaxed_in": "r²SCAN+rVV10", "starting_structure": "a measured one from the Crystallography Open Database"}, "ground_state": {"method": "r²SCAN+rVV10", "program": "dft", "energy_above_hull_meV_per_atom": 41, "magnetic_order": "none"}, "notes_on_the_results": {"notes": ["Every transition is moved up by 1.18 eV, which makes the least direct gap 3.86 eV, as in HSE06. That is also its band gap.", "The transition across r²SCAN+rVV10's least direct gap, at the zone-boundary point k = (0.5, 0, 0.5), is forbidden or nearly so: its Kane energy 2|p|²/m is under 0.01 eV. The first transition at that point whose mean Kane energy is 1 eV or more lies 2.46 eV higher.", "Some polarisation reaches 1 per μm at 3.87 eV, and at 4.39 eV all of them do, a spread of 0.53 eV. The first polarisation lies at 16° from b and the last nearly perpendicular to the ab plane, 87° apart.", "Up to 11 eV, the mean ε₂, smoothed by 0.1 eV, has 8 peaks, of which the lowest in energy and the most prominent are 0.57 at 4.3 eV, 2.4 at 5.4 eV, 4.8 at 7.0 eV and 4.7 at 8.1 eV.", "The mean indices, the absorption, its onsets and the efficiency are from n and k averaged over the three principal polarisations, whose permittivities are the eigenvalues of the complex tensor. The electronic permittivity is the mean of those eigenvalues in the static limit, and so needn't be the mean index squared.", "Spin–orbit coupling, which is left out, widens the least direct gap by 0.07 eV, and may move the onsets by as much.", "The remaining notes are on the crystal's structure and ground state.", "Its volume ends 9% smaller than in the measured structure from which it began. The calculation leaves out thermal and zero-point expansion."]}, "run_times": {"this_property": ["HSE06 single point with band energies (22 atoms, 36 k-points, bands at 9 k-points): 53 s on 16 vCPUs (Intel Xeon).", "r²SCAN+rVV10 single point with independent-particle optics (22 atoms, 60 k-points, 155 bands, k·p interpolation between the k-points): 23 s on 16 vCPUs (AMD EPYC).", "r²SCAN+rVV10 single point with independent-particle optics (22 atoms, 60 k-points, 1 k-point for the optics, 36 empty bands): 28 s on 16 vCPUs (AMD EPYC).", "Together these used 28 vCPU-minutes."]}}